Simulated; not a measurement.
{"formula": "Pd3AuSn2", "space_group": "Pmc2_1", "property": "electric field gradients and quadrupole couplings", "method": {"name": "r²SCAN", "program": "our DFT code", "known_error": "These runs use's own PAW data, which differ from the ground state's."}, "notes": ["The gradients are for atoms at rest. Vzz is the tensor's principal value of largest size. A coupling is the size of eQVzz/h, for the isotope's tabulated quadrupole moment Q (Stone, IAEA, INDC(NDS)-0833, 2021). A site's number counts its element's sites in the structure's order.", "Spin–orbit coupling is left out, which can move the gradients at and beside Au and Sn. In our tests it moved some heavy elements' by next to nothing, and Bi's in Bi₂Se₃ by over half."], "caution": "Some of these results are doubtful; see the notes after them.", "structure": {"cell": {"a": 4.488, "b": 8.234, "c": 5.666}, "sites": [["Pd", "2a", 0, 0.0367, 0], ["Pd", "2a", 0, 0.3119, 0.3399], ["Pd", "2b", 0.5, 0.1921, 0.7163], ["Au", "2b", 0.5, 0.4653, 0.0776], ["Sn", "2a", 0, 0.3477, 0.8246], ["Sn", "2b", 0.5, 0.1309, 0.2497]], "relaxed_in": "r²SCAN", "starting_structure": "a calculated one from the Alexandria database"}, "values": {"sites": {"Pd1": {"Vzz_1e21_V_per_m2": -4.78, "asymmetry": 0.65, "isotope": "105Pd", "quadrupole_coupling_size_MHz": 76.2, "highest_NQR_line_MHz": 21.4}, "Pd2": {"Vzz_1e21_V_per_m2": -1.7, "asymmetry": 0.22, "isotope": "105Pd", "quadrupole_coupling_size_MHz": 27.1, "highest_NQR_line_MHz": 8.05}, "Pd3": {"Vzz_1e21_V_per_m2": 2.18, "asymmetry": 0.52, "isotope": "105Pd", "quadrupole_coupling_size_MHz": 34.9, "highest_NQR_line_MHz": 9.97}, "Au": {"Vzz_1e21_V_per_m2": -5.67, "asymmetry": 0.49, "Vzz_axis": "towards a neighbouring Au", "isotope": "197Au", "quadrupole_coupling_size_MHz": 75.1, "highest_NQR_line_MHz": 39.0}, "Sn1": {"Vzz_1e21_V_per_m2": 5.54, "asymmetry": 0.0}, "Sn2": {"Vzz_1e21_V_per_m2": 11.4, "asymmetry": 0.46}}}, "ground_state": {"method": "r²SCAN", "program": "our DFT code", "energy_above_hull_meV_per_atom": 60, "magnetic_order": "none"}, "notes_on_the_results": {"notes": ["At Au, a coarser mesh of k-points changes the gradient by 7%.", "By Löwdin's projections in our DFT code, Au's d orbitals hold 9.69 electrons, and dxy + dx²−y² − (dxz + dyz)/2 − dz² is 0.00, with z along the axis of Vzz. These counts move charge from anions to cations, so they compare only between sites with like neighbours, and to about 0.03 electron. A positive imbalance makes Vzz more positive, but uneven p orbitals, which aren't counted, often outweigh it.", "The gradient at Pd1, Pd2 and Pd3 is what is left of large parts that cancel. In our repeats of gradients over 0.3 × 10²¹ V/m² that passed our other checks, our DFT code's and VASP's sizes differed by over a quarter at 3 of 36 sites of Pd.", "The gradient at Au is less sure than the known error says. Those of linear gold(I) were 11 to 38% too small, and those of square-planar gold(III) up to 1.9 mm/s off, most of all where the measured one is near zero.", "At Pd1, Pd2, Pd3, Sn1 and Sn2, a coarser mesh of k-points may change the gradient by up to a quarter, or by 0.04 × 10²¹ V/m² where it is small.", "The remaining notes are on the crystal's structure and ground state.", "Another structure of this formula, one from the Materials Project in space group P-3m1, lies 14 meV per atom below the crystal."]}, "run_times": {"this_property": ["Our DFT code, r²SCAN single point with electric field gradients (12 atoms, 924 k-points): 6.3 min on 4 vCPUs (Intel Xeon).", "Our DFT code, r²SCAN single point with electric field gradients on a coarser k-mesh as a check (12 atoms, 450 k-points): 75 s on 4 vCPUs (Intel Xeon).", "Our DFT code, r²SCAN single point (12 atoms, 450 k-points): 21 s on 16 vCPUs (AMD EPYC).", "Together these used 36 vCPU-minutes."]}}